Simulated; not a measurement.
{"formula": "Li2TaNbO6", "space_group": "P4mm", "property": "vacancy", "of": {"defect": "Ta vacancy", "charge": 0}, "method": {"name": "r²SCAN supercell, relaxed in a fixed cell", "program": "dft", "known_error": "In 25 pure metals the vacancy's energy was 0.3 eV from the measured one on average and up to 1.1 eV off, and five vacancies other than O's in compounds with a gap were 0.2 to 1.1 eV too low; no alloy or metallic compound was checked, and of magnetic compounds only two oxides, whose O vacancies were 0.3 and 0.9 eV too high."}, "notes": ["Only the neutral defect was calculated, though in a crystal with a gap a charged one may cost less.", "The values leave out spin–orbit coupling.", "The remaining notes are on the crystal's structure and ground state.", "The gap in r²SCAN is typically 20 to 30% too narrow, by our tests."], "caution": "Some of these results are doubtful; see the notes after them.", "values": {"formation_energy_with_its_atom_put_in_its_element_eV": null, "element_as": null, "change_of_net_moment_muB": null}, "structure": {"cell": {"a": 5.526, "c": 4.07}, "sites": [["Li", "2c", 0.5, 0, 0], ["Ta", "1a", 0, 0, 0.2643], ["Nb", "1b", 0.5, 0.5, 0.2705], ["O", "1a", 0, 0, 0.7101], ["O", "1b", 0.5, 0.5, 0.7084], ["O", "4d", 0.25, 0.25, 0.1854]], "relaxed_in": "r²SCAN", "starting_structure": "a calculated one from the Alexandria database"}, "ground_state": {"method": "r²SCAN", "program": "dft", "energy_above_hull_meV_per_atom": 91, "magnetic_order": "none"}, "notes_on_the_results": {"notes": ["Those differ slightly, which adds to the error of any difference between the runs, and can by itself fail a check.", "Its energy isn't settled. Of the 35 atoms over 5.5 Å away, it moves 6 by more than the 0.5 Å that is allowed. The largest such move is Li's 0.81 Å, so the supercell may be too small for it, or the crystal unstable. The crystal itself has a lower form, into which the defect lets it relax. With the atom put back, the supercell of 80 atoms relaxes to 6 meV per atom under the crystal, or 0.44 eV in all. There Li has moved furthest, by 0.93 Å, and to within 0.1 Å the space group is P1. In a supercell of 80 atoms that repeats every 11.1 Å, the calculation gave 13.66 eV for the vacancy, against bcc Ta (space group Im-3m). The vacancy is set against the supercell relaxed without it, which lies 0.44 eV under the undistorted crystal. The cell's net moment changed by 1.00 μB. A lone vacancy's energy in this crystal may be very different, so nothing here counts as a value. A learned potential (PET-OMat) finds the crystal itself ready to distort, as DFT does, so DFT started from the undistorted crystal. There was no general search for other minima, and one may be lower. Nine further starting structures for DFT had a new bond or two between the vacancy's anions, or one anion moved into the empty site. One of the second kind gave the lowest form. Its lead over the other forms may include the crystal's own gain."]}, "run_times": {"this_property": ["The learned potential PET-OMat, relaxations of a supercell with a vacancy (79 atoms, 1 defect position): 2.4 min on 16 vCPUs (AMD EPYC).", "r²SCAN relaxation in a fixed cell, 21 runs (2×2×2 k-mesh): from 32 s (79 atoms, spin-polarised, 6 steps) to 2.8 min (79 atoms, 34 steps) on 16 vCPUs (AMD EPYC), summing to 28 min.", "r²SCAN single point, 19 runs: from 22 s (79 atoms, 2×2×2 k-mesh, spin-polarised) to 65 s (79 atoms, 16 k-points, spin-polarised) on 16 vCPUs (AMD EPYC), summing to 10 min.", "r²SCAN single point, 2 runs (10 atoms): 5 s (64 k-points) and 6 s (128 k-points) on 4 vCPUs (AMD EPYC).", "r²SCAN single point, 5 runs (79 atoms, 2×2×2 k-mesh, spin-polarised): 65 s to 2.5 min each on 16 vCPUs (AMD EPYC), summing to 8.4 min.", "Together these used 13 vCPU-hours.", "Its runs, timed or not, include those on the perfect crystal, but not any shared ones behind its element's energy."]}}